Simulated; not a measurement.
{"formula": "LaPdCuAl", "space_group": "R3m", "property": "Bader charges", "method": {"name": "r²SCAN, with Bader's analysis of the density", "program": "our DFT code", "known_error": "In our tests on over 100 crystals, our DFT code's and VASP's mean charges of an element differed by 0.01 e in the median, and by about 0.3 e at most, in perchlorates, where our DFT code's match a calculation with all the electrons."}, "notes": ["A Bader charge is not an oxidation state: in a salt it's usually smaller, and in an alloy it also counts how the atoms share the space.", "Our own script averages the atoms' charges, and gives any maximum of the density on a bond between two like atoms of a non-metal or metalloid to those atoms.", "Electrons between the atoms, as in an electride, count as an atom's unless the density has a maximum there."], "structure": {"cell": {"a": 4.363, "c": 14.98}, "sites": [["La", "3a", 0, 0, 0], ["Pd", "3a", 0, 0, 0.1994], ["Cu", "3a", 0, 0, 0.8004], ["Al", "3a", 0, 0, 0.4995]], "relaxed_in": "r²SCAN", "starting_structure": "a calculated one from the Alexandria database"}, "values": {"mean_charges_e": {"La": 1.49, "Pd": -1.78, "Cu": -0.92, "Al": 1.21}, "mean_basin_volumes_Å3": {"La": 23.6, "Pd": 26.4, "Cu": 19.9, "Al": 12.4}}, "ground_state": {"method": "r²SCAN", "program": "our DFT code", "energy_above_hull_meV_per_atom": 37, "magnetic_order": "none"}, "run_times": {"this_property": ["Our DFT code, r²SCAN single point with Bader charges (4 atoms, 2,700 k-points): 34 s on 4 vCPUs (AMD EPYC)."]}}